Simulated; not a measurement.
{"formula": "Hg4ZnTe5", "space_group": "R3m", "property": "vacancy", "of": {"defect": "Te vacancy", "site": ["Te", "3a", 0, 0, 0.9497], "ends_as": "Hg on Te's site beside a vacancy of Hg", "charge": 0}, "method": {"name": "r²SCAN+rVV10 supercell, relaxed in a fixed cell", "program": "dft", "known_error": "In 25 pure metals the vacancy's energy was 0.3 eV from the measured one on average and up to 1.1 eV off; no alloy or metallic compound was checked, and of magnetic compounds only two oxides, whose O vacancies were 0.3 and 0.9 eV too high."}, "notes": ["It is in a supercell of 70 atoms that repeats every 12.0 Å.", "Its cell was run without spin, so no moment was looked for.", "In the compound the chemical potential of Te is at most its element's, and wherever it is lower, the vacancy costs less by as much.", "An element's sites are numbered in the order in which the structure lists them.", "The values leave out spin–orbit coupling."], "caution": "The crystal's structure or ground state is in some doubt; see the notes after the results.", "values": {"formation_energy_with_its_atom_put_in_its_element_eV": 1.24, "the_same_with_no_atom_moved_eV": 3.03, "element_as": "trigonal Te (space group P3_121)", "change_of_net_moment_muB": null}, "structure": {"cell": {"a": 4.548, "c": 55.91}, "sites": [["Hg", "3a", 0, 0, 0], ["Hg", "3a", 0, 0, 0.1967], ["Hg", "3a", 0, 0, 0.4015], ["Hg", "3a", 0, 0, 0.5984], ["Zn", "3a", 0, 0, 0.7998], ["Te", "3a", 0, 0, 0.1462], ["Te", "3a", 0, 0, 0.3513], ["Te", "3a", 0, 0, 0.5482], ["Te", "3a", 0, 0, 0.7527], ["Te", "3a", 0, 0, 0.9497]], "relaxed_in": "r²SCAN+rVV10", "starting_structure": "a calculated one from the Materials Project"}, "ground_state": {"method": "r²SCAN+rVV10", "program": "dft", "energy_above_hull_meV_per_atom": 14, "magnetic_order": "none"}, "notes_on_the_results": {"notes": ["Of the sites that DFT relaxed, the cheapest is Te5.", "Relaxing moves the nearest atoms: 4 Hg by between 2.66 Å inwards and 0.45 Å outwards. One Hg atom moves into the empty site and leaves its own, so the defect is an antisite beside a vacancy of Hg. The distances that shorten by 0.4 Å or more, to under 3.6 Å, are 3 Hg–Hg from 4.63 to 3.21 Å.", "A learned potential (PET-OMat) gave DFT its first guesses. It also pushed the atoms around this vacancy to look for other minima, and the lowest that it reached in that way led DFT to the form that counts. Such a search can miss a still lower one. From the undistorted crystal, DFT reached the same energy. Also relaxed: Te3 from a pushed guess, 0.02 eV higher (its largest move is Hg's 2.91 Å and its shortest new contact is Hg–Hg at 3.21 Å); Te2 from a pushed guess, 0.07 eV higher (its largest move is Hg's 2.89 Å and its shortest new contact is Hg–Hg at 3.21 Å); Te4 from a pushed guess, 0.23 eV higher (its largest move is Hg's 2.72 Å and its shortest new contact is Hg–Zn at 2.86 Å); Te3 from its first guess, 0.30 eV higher; Te5 from its first guess, 0.40 eV higher; Te2 from its first guess, 0.43 eV higher; Te1 from a pushed guess, 0.62 eV higher; Te4 from its first guess, 0.63 eV higher; Te1 from its first guess, 0.68 eV higher. Part of that comparison is only on the relaxation's coarser k-points.", "The remaining notes are on the crystal's structure and ground state.", "The ground state's bands, in r²SCAN+rVV10, touch or overlap only slightly, and that functional can close a real gap."]}, "run_times": {"this_property": ["The learned potential PET-OMat, relaxations of a supercell with a vacancy (69 atoms, 5 defect positions): 98 s on 16 vCPUs (AMD EPYC).", "r²SCAN+rVV10 relaxation in a fixed cell, 16 runs (12 k-points): from 3.2 min (69 atoms, 5 steps) to 11 min (69 atoms, 20 steps) on 16 vCPUs (AMD EPYC), summing to 89 min.", "r²SCAN+rVV10 single point, 9 runs: from 57 s (10 atoms, 525 k-points) to 8.5 min (69 atoms, 75 k-points) on 16 vCPUs (AMD EPYC), summing to 32 min.", "r²SCAN+rVV10 single point (10 atoms, 84 k-points): 41 s on 4 vCPUs (AMD EPYC).", "Together these used 33 vCPU-hours.", "Its runs, timed or not, include those on the perfect crystal, but not any shared ones behind its element's energy."]}}